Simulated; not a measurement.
{"formula": "La3Ru2Sn7", "space_group": "Cmmm", "property": "relaxed structure and formation energy", "method": {"name": "r²SCAN", "program": "dft", "known_error": "On alloys and other crystals with few anions or none in our tests, it missed measured formation enthalpies by 0.05 eV per atom and volumes by 1.5% on average. Its competing phases and elements may have used any of our builds. Put on one zero, their energies agreed within 0.13 meV per atom in nine of ten, but about one magnetic run in fifty ended in another state."}, "notes": ["A learned potential took the relaxation's first steps, and DFT finished it. No distortion of lower symmetry was looked for, except any that an order of spins or orbitals brings, so the crystal may be unstable against one.", "The values with spin–orbit coupling rest on a further run, with no atom moved. All the others leave it out.", "The hull is built from a list of measured and predicted phases of these elements, in the same method. Most of those were relaxed by a learned potential and then loosely by DFT, which in a few left the potential's cell as it was.", "In our tests the cohesive energies of 22 transition metals missed by 0.4 eV per atom on average, and a compound carries its elements' errors in proportion.", "The states at the Fermi level are averaged over about 0.1 eV.", "A label such as La1 counts that element's sites, in the structure's order.", "The formation energy is relative to double hcp La, hcp Ru and grey Sn.", "Our list of phases has no other structure of this formula, so none was compared.", "r²SCAN puts grey tin, the reference for Sn, about 0.1 eV per atom too far below white tin, the metal (against the real difference in Mehl et al., arXiv:2010.07168). So a metal's formation energy can be about 0.1 eV too high for each Sn atom, as our fit to measured intermetallics also finds, with a wide scatter. That changes its energy above the hull only where elemental Sn is a competing phase."], "structure": {"cell": {"a": 4.722, "b": 27.978, "c": 4.711}, "sites": [["La", "2a", 0, 0, 0], ["La", "4j", 0, 0.3169, 0.5], ["Ru", "4i", 0, 0.1267, 0], ["Sn", "2c", 0.5, 0, 0.5], ["Sn", "4i", 0, 0.2187, 0], ["Sn", "4i", 0, 0.4126, 0], ["Sn", "4j", 0, 0.0874, 0.5]], "relaxed_in": "r²SCAN", "before_relaxation": {"source": "a calculated one from the Alexandria database", "space_group": "P2/m", "cell": {"a": 4.743, "b": 4.701, "c": 14.255, "beta": 99.55}, "sites": [["La", "1a", 0, 0, 0], ["La", "2n", 0.3165, 0.5, 0.6352], ["Ru", "2m", 0.1254, 0, 0.2545], ["Sn", "1e", 0.5, 0.5, 0], ["Sn", "2m", 0.2195, 0, 0.4384], ["Sn", "2m", 0.4144, 0, 0.8261], ["Sn", "2n", 0.0865, 0.5, 0.1734]]}}, "values": {"formation_energy_eV_per_atom": -0.612, "energy_above_hull_meV_per_atom": 20, "cohesive_energy_eV_per_atom": 4.55, "band_gap_eV": 0.0, "states_at_fermi_level_per_eV_per_atom": 0.56, "unenhanced_sommerfeld_coefficient_mJ_per_K2_per_mol_of_atoms": 1.31, "density_g_per_cm3": 7.74, "volume_Å3_per_atom": 25.93, "magnetic_order": "none", "formation_energy_with_spin_orbit_eV_per_atom": -0.614, "band_gap_with_spin_orbit_eV": 0.0, "states_at_fermi_level_with_spin_orbit_per_eV_per_atom": 0.55, "dimensions_of_bonding": 3, "is_polar": false, "nearest_neighbours_Å": {"Ru–Sn": 2.58, "La–Sn": 3.33}, "neighbours": {"La1": "12 Sn (4 at 3.33 and 8 at 3.40 Å) and 2 Ru at 3.54 Å", "La2": "10 Sn (4 at 3.48, 4 at 3.57 and 2 at 3.62 Å) and 4 Ru at 3.69 Å", "Ru": "5 Sn (1 at 2.58 and 4 at 2.60 Å) and 5 La (1 at 3.54 and 4 at 3.69 Å)", "Sn1": "4 La at 3.33 Å and 8 Sn at 3.40 Å [cuboctahedron]", "Sn2": "1 Ru at 2.58 Å, 2 Sn at 2.94 Å and 6 La (4 at 3.48 and 2 at 3.62 Å)", "Sn3 and Sn4": "2 Ru at 2.60 Å (130° apart), 6 Sn at 3.33 to 3.40 Å and 4 La at 3.40 to 3.57 Å"}, "lowest_mixture_of_other_formulas": [{"formula": "La2RuSn4", "space_group": "Pnma", "share_of_atoms": 0.583, "formation_energy_eV_per_atom": -0.681, "structure_is_by_analogy": true}, {"formula": "LaRuSn3", "space_group": "Pm-3n", "share_of_atoms": 0.417, "formation_energy_eV_per_atom": -0.564, "structure_is_from": "the Materials Project"}], "energy_above_that_mixture_meV_per_atom": 20}, "notes_on_the_results": {"notes": ["The crystal's relaxation began in space group P2/m with 12 atoms in the primitive cell, and ended within 0.03 Å of the higher symmetry of space group Cmmm.", "The relaxed crystal is itself among the listed phases, one from Alexandria.", "No lower state came from starting with parallel or opposed spins."]}, "run_times": {"relaxation_and_ground_state": ["The learned potential PET-MAD, first guess at the structure, which DFT may not use (12 atoms): 12 s on 4 vCPUs (AMD EPYC).", "r²SCAN single point, 2 runs (12 atoms): 14 s (96 k-points, light settings) and 19 s (40 k-points, spin-polarised) on 4 vCPUs (AMD EPYC).", "r²SCAN single point, 8 runs (spin-polarised, light settings): from 11 s (12 atoms, 96 k-points) to 22 s (24 atoms, 48 k-points) on 16 vCPUs (AMD EPYC), summing to 2.3 min.", "r²SCAN relaxation, 2 runs (12 atoms): 18 s (120 k-points, 7 steps) and 31 s (324 k-points, 5 steps) on 16 vCPUs (AMD EPYC).", "r²SCAN single point with band energies (12 atoms, 144 k-points, bands at 222 k-points): 25 s on 16 vCPUs (AMD EPYC).", "r²SCAN single point with density of states (12 atoms, 60 k-points, 480-point k-mesh for the density of states): 14 s on 16 vCPUs (AMD EPYC).", "r²SCAN+SOC single point with density of states (12 atoms, 60 k-points, 480-point k-mesh for the density of states): 45 s on 16 vCPUs (AMD EPYC).", "Together these used 75 vCPU-minutes."]}}